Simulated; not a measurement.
{"step": "AlH(CH3)2F* → AlH(CH3)F* + CH3*", "face": "RuAl(110)", "about": "Part of a network of reactions for the thermal atomic layer deposition of RuAl on itself. The slab was cut from the crystal at rev-vdW-DF2's lattice (a = 2.993 Å), and is 6.3 Å thick, with its lowest 50% of atoms held and Al and Ru outermost. In rev-vdW-DF2 its surface energy is 42% above that of the lowest face that was tried, (100), at chemical potentials midway between those of the film's equilibria with its two neighbouring solids. In rev-vdW-DF2's tests of this slab with Cl, CO and an adatom, a finer k-mesh than the energies' moved an energy of adsorption by up to 0.007 eV (0.4%), a wider cell (where the site was the same) by 0.01 eV (0.6%), and more held layers by 0.05 eV (2.7%), where the percentages are of those energies' mean size. The clean slab has no moment in rev-vdW-DF2, but r²SCAN+rVV10 has a magnetic state that is 1 meV an atom lower, which isn't used.", "method": "Plane-wave PAW DFT in our DFT code. rev-vdW-DF2 made the structures and vibrations, from starts that learned potentials proposed, and r²SCAN+rVV10, optB88-vdW and RPBE are single points on those structures. optB88-vdW is close kin to rev-vdW-DF2, so their agreement shows little, and RPBE has no dispersion, so it binds large fragments too weakly. A star marks what is adsorbed. Each fragment is alone in its cell on a clean face, where a film that grows is crowded and rough. Energies are electronic, with no zero-point energy unless they say so. The slab is Al32Ru32, with its lowest 32 atoms held, in a cell of 1.01 nm² by 25 Å, with a dipole correction. Its k-mesh is 2×2 shifted for structures and 3×3 for energies, which are extrapolated from a Gaussian smearing of 0.2 eV. Each energy had a search for lower electronic states. rev-vdW-DF2's also tested for a magnet, and the other methods have spin only where it found one. Wavenumbers are with the slab held still, so by the reduced mass the stretch of a bond to one of its atoms is too low, by up to about half where that atom is much the lighter. Reactants and products are each at their lowest found, and apart, from runs that aren't among those timed here. Atoms count as bonded within 1.22 times the sum of their covalent radii plus 0.1 Å, and hollows of different stacking aren't told apart.", "search": "The learned potential PET-MAD began 18 scans and 40 guesses with the bonds half made, and refined the lowest, which it also tried at 24 other places. Another learned potential climbed from 32 copies of the lowest tops. DFT tried 2 of the lowest paths, and a lower one may exist. Moves between sites and conformers are taken to be faster than the step. One calculator jumped between all these structures, which is the likely cause of any warning on its trajectory's energy.", "known_errors": ["Against 15 barriers of small molecules on Ru, Rh, Ir and NiAl, derived from measurements (three are those of functionals that match molecular beams, one of them RPBE), the mean absolute error was 0.41 eV (46% of the mean size) in rev-vdW-DF2, 0.50 (55%) in r²SCAN+rVV10, 0.35 (39%) in optB88-vdW and 0.16 (18%) in RPBE. On average rev-vdW-DF2 put the 7 from the gas 0.56 eV (77%) too low, the 5 splittings on the surface 0.29 eV (31%) too low and the 3 recombinations 0.28 eV (22%) too high. In rev-vdW-DF2, 29 differences between them of over 0.2 eV (0.87 on average) were 58% off, and 86% had the right sign. So rev-vdW-DF2 missed our pass mark (0.2 eV and 25%, with differences under 50% off and 85% right in sign). RPBE met it. Trends between faces are barely tested. No measured case had a halogen, a precursor or a large ligand, or was on Mo or a silicide.", "In all 26 whole reactions that were checked against tabulated enthalpies (of metal halides, carbonyls and RuO₄), all four methods put the way from the gaseous precursor to the film too far uphill, by a mean 1.6 to 1.9 eV a molecule (47% to 57% of the mean size). Their spread doesn't show this error, and how it's shared among the steps is unknown.", "A random 162 steps were searched again on PET-MAD alone, about three times as hard and from another seed. In rev-vdW-DF2 its top was over 0.1 eV lower (about 14% of a typical barrier) in 24, and that much higher in 11. Only 10 of the lower ones were converged saddles that lead to the products, and those were at most 0.5 eV lower.", "As a test of the program alone, VASP made r²SCAN+rVV10 single points on the same structures for 1099 steps of smaller fragments without spin. Its barriers differed from our DFT code's by a mean 0.004 eV (0.6% of their mean size), and by at most 0.03."], "outcome": "The top is a saddle that was converged on DFT's forces, with a negative curvature along its mode. DFT relaxations from its two sides gave the structures before and after it. Those could stop at 0.05 eV/Å, so either may be a shelf and no true minimum.", "top_above_the_reactants_eV": {"r²SCAN+rVV10": 0.28, "optB88-vdW": 0.21, "RPBE": 0.23}, "reaction_energy_eV": {"rev-vdW-DF2": -0.92, "r²SCAN+rVV10": -0.93, "optB88-vdW": -0.83, "RPBE": -0.83, "range": "0.10 eV, 11% of their mean size (0.10 eV without RPBE)", "signs": "agree"}, "rates": {"about": "By transition-state theory, at kT/h over the highest in free energy of the top and the two sides, with no tunnelling, diffusion or count of equivalent paths. Where two fragments meet, a constant is per site, and is to be multiplied by both coverages. The adsorbate's atoms vibrate harmonically on a rigid slab, with imaginary modes and those under 50 cm⁻¹ raised to that, which understates the entropy of what is loosely bound.", "°C": [200, 300, 400], "forward": {"rev-vdW-DF2_zero_point_change_to_the_top_eV": -0.07, "rev-vdW-DF2_prefactor_over_the_top_at_300_°C_per_s": "2.0e+12", "log10_rate_constant_per_s": {"rev-vdW-DF2": [10.7, 11.0, 11.2], "r²SCAN+rVV10": [10.0, 10.4, 10.7], "optB88-vdW": [10.7, 11.1, 11.3], "RPBE": [10.5, 10.9, 11.1], "range": [0.7, 0.7, 0.6], "range_without_RPBE": [0.7, 0.7, 0.6]}}, "backward": {"rev-vdW-DF2_zero_point_change_to_the_top_eV": 0.0, "rev-vdW-DF2_prefactor_over_the_top_at_300_°C_per_s": "4.1e+12", "log10_rate_constant_per_s": {"rev-vdW-DF2": [0.6, 2.7, 4.2], "r²SCAN+rVV10": [-0.2, 2.0, 3.6], "optB88-vdW": [1.5, 3.5, 4.9], "RPBE": [1.3, 3.3, 4.7], "range": [1.7, 1.5, 1.3], "range_without_RPBE": [1.7, 1.5, 1.3]}}}, "in_rev-vdW-DF2": {"apart": {"AlH(CH3)2F*": "Al to 1 Al and 2 Ru; C to 1 Ru; F to 1 Al; H to 1 Al and 2 Ru", "AlH(CH3)F*": "Al to 2 Al and 2 Ru; F to 1 Al; H to 1 Ru", "CH3*": "C to 1 Al and 2 Ru"}, "along_the_path": {"before": {"eV_against_the_top_on_the_structures_mesh": -0.01, "parting_Al1–C2_Å": 2.03, "bonded": "Al to 2 Al and 1 Ru; F to 1 Al; H to 1 Ru"}, "top": {"eV_against_the_top_on_the_structures_mesh": 0.0, "parting_Al1–C2_Å": 2.12, "bonded": "Al to 2 Al and 1 Ru; C to 1 Al; H to 1 Ru (×2); F to 1 Al"}, "after": {"eV_against_the_top_on_the_structures_mesh": -1.25, "parting_Al1–C2_Å": 4.53, "bonded": "Al to 2 Al and 2 Ru; C to 1 Al and 2 Ru; F to 1 Al; H to 1 Ru"}}, "at_the_top": {"bonds_to_the_slab_Å": {"Al1–Ru(s)": [2.58], "Al1–Al(s)": [2.77, 2.84], "C2–Al(s)": [2.55], "H5–Ru(s)": [1.96], "F10–Al(s)": [1.94], "H11–Ru(s)": [1.66]}, "own_bonds_Å": {"Al1–C2": 2.12, "C2–H5": 1.15, "Al1–C6": 1.96, "Al1–F10": 1.84, "Al1–H11": 2.03}, "bader_charge_e": -0.48, "bader_charges_e": {"Al1": 2.25, "C2": -0.74, "C6": -0.7, "F10": -0.95}, "work_function_eV": {"clean": 4.91, "with_it": 4.86}, "d_band_centre_of_the_bonded_atoms_when_clean_eV": -0.83, "largest_move_of_a_slab_atom_Å": 0.17, "wavenumbers_cm-1": "41i 72 86 94 116 151 179 225 230 277 296 321 415 459 530 573 608 649 650 676 1184 1194 1284 1396 1405 1407 1819 2440 2853 2922 2945 2992 3005", "structure_Å": "Al1 0.00 0.00 2.28; C2 -2.07 0.43 2.28; H3 -2.87 -0.32 2.38; H4 -1.89 0.79 3.32; H5 -2.57 1.40 1.90; C6 0.44 -0.72 4.05; H7 0.03 -1.74 4.16; H8 0.03 -0.11 4.87; H9 1.53 -0.80 4.20; F10 0.35 1.80 2.09; H11 1.78 -0.59 1.52; Al(s) -1.49 -0.63 0.04; Al(s) 0.23 1.86 0.15; Ru(s) 1.08 -0.63 0.03; Ru(s) -2.44 1.79 -0.01"}}, "run_times": ["a search for a fragment's poses with the learned potential PET-MAD (75 atoms): 470 s on 16 vCPUs (Intel Xeon).", "a search for a step's saddles with the learned potential PET-MAD (75 atoms): 1,054 s on 16 vCPUs (Intel Xeon).", "rev-vdW-DF2 search for a saddle and its ends in our DFT code, with the learned potential PET-MAD choosing the steps (75 atoms): 2,676 s on 16 vCPUs (AMD EPYC).", "rev-vdW-DF2 relaxation of a slab in our DFT code (64 atoms): 22 s on 16 vCPUs (AMD EPYC).", "rev-vdW-DF2 single point on a slab in our DFT code, with a search for lower electronic states, 3 runs (64 to 75 atoms): 15 to 615 s each on 16 vCPUs (AMD EPYC, Intel Xeon).", "r²SCAN+rVV10 single point on a slab in our DFT code, with a search for lower electronic states, 2 runs (64 to 75 atoms): 102 to 202 s each on 16 vCPUs (Intel Xeon).", "optB88-vdW single point on a slab in our DFT code, with a search for lower electronic states, 2 runs (64 to 75 atoms): 29 to 77 s each on 16 vCPUs (AMD EPYC, Intel Xeon).", "RPBE single point on a slab in our DFT code, with a search for lower electronic states, 2 runs (64 to 75 atoms): 24 to 32 s each on 16 vCPUs (AMD EPYC, Intel Xeon).", "searches for saddles and their ends with a learned potential, and not DFT (75 atoms): 20 s on one shared H100.", "rev-vdW-DF2 force constants of an adsorbate by finite differences in our DFT code, 2 runs (75 atoms): 540 to 931 s each on 16 vCPUs (AMD EPYC, Intel Xeon)."]}